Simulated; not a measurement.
{"material": "HfRu on Ge(111)", "family": "metallic compounds on silicon and germanium", "design": {"semiconductor": "Ge", "face": "(111)", "contact": "HfRu"}, "name": "HfRu on Ge(111)", "semiconductor": "Ge", "semiconductor_face": "(111)", "contact": "HfRu", "contact_structure": "relaxed from COD 1538250", "contact_space_group": "Pm-3m", "spin": "none, so any magnetic order is left out", "terminating_element": null, "segregated_element": null, "method": "Periodic cells of alternating semiconductor and contact, each with two interfaces and its own orientation of the contact, which takes the strain. The learned potential PET-MAD chose each cell's endings and arrangement. Our DFT code then relaxed all but the semiconductor's middle in r²SCAN (PAW, 480 eV). A barrier joins r²SCAN's Fermi level to the bulk's HSE06 band edges through the electrostatic potential in that middle, with spin–orbit coupling in the valence edge. It and the interface energy are means of the cell's two interfaces. The interface energy is against the bulk semiconductor and the strained contact, whose strain energy is the learned potential's, at the chemical potentials given, which are in the middle of any range that is left free, and against the pure element for any added atoms. That with no reservoir has each cell at the potentials that favour it least, of those that the two crystals allow. A relaxation has settled once its forces are under 0.12 eV/Å and the next step promises under 0.03 eV, or once they are under 0.35 eV/Å and two steps have gained under 0.03 eV.", "check_against_measurements": {"summary": "This method failed its comparison with measurements on such contacts. Against published barriers of 12 compound contacts on Si and Ge, half of them sputtered nitrides and most with one reading, it was 0.30 eV off (root mean square). The difference between two contacts was 0.36 eV off, which is worse than the 0.26 eV of predicting none, and had the right sign in only 7 of 18 pairs that differ by 0.2 eV or more. Three of the nitrides, including the worst miss, had an amorphous layer at the interface, which the calculation lacks, but it fails without them too. SiGe and interface energies are unchecked. So these values are this method's, and aren't known to be a real contact's.", "properties": {}}, "known_limit": "In the comparison with measurements, six of the seven contacts on Ge whose electron barriers were calculated under 0.35 eV measure 0.49 to 0.60 eV. So a low calculated electron barrier on Ge, or a high one for holes, is probably not a real contact's.", "notes": ["every interface is clean and at 0 K; the search lets the outer 3 to 4 Å of each crystal mix, which for a reactive metal can take up most or all of the contact, as that may be only 11 Å thick", "the search is short and can miss the lowest arrangement, and the barriers have no image lowering or band bending", "the k-mesh is shifted to leave out the zone's centre, so states at a band's very edge aren't sampled; a negative barrier means that the Fermi level lies in the band, and its size is rough", "VASP supplied the band edges' small steps from the k-mesh to the true extrema, and the spin–orbit shift"], "caution": "Some of these results are doubtful; see the notes after them.", "electron_barrier_eV": 0.51, "hole_barrier_eV": 0.14, "hse06_band_gap_eV": 0.65, "interface_energy_J_per_m2": 1.21, "interface_energy_with_no_reservoir_J_per_m2": 1.21, "values_are": "means over the cells", "cells_without_a_result": 0, "barrier_standard_error_eV": 0.22, "barrier_standard_error_is": "from the difference between a cell's two interfaces", "chemical_potentials_against_the_elements_eV": {"Ge": 0.0, "Hf": -0.86, "Ru": -0.86}, "cells": [{"contact_face": "(111)", "contact_strains_percent": [1.4, 1.4], "area_angstrom2": 55.8, "formula": "Ge57Hf20Ru20", "electron_barrier_eV": 0.51, "hole_barrier_eV": 0.14, "interface_energy_J_per_m2": 1.21, "rough_electron_barriers_at_the_semiconductors_upper_and_lower_faces_from_the_field_in_its_middle_eV": [0.29, 0.73], "depth_of_the_deepest_atom_whose_bonding_differs_from_the_bulks_angstrom": 4.1, "k_mesh": [4, 4, 1], "largest_force_eV_per_angstrom": 0.085, "relaxation_settled": true, "thickest_mixed_layer_angstrom": 1.8, "contact_atoms": 40, "contact_atoms_over_3.6_angstrom_from_the_semiconductors": 21, "structure_from_the_learned_potential": {"lattice_angstrom": [[8.027, 0.0, 0.0], [-4.013, 6.951, 0.0], [3.387, -1.05, 35.275]], "species": ["Hf", "Hf", "Hf", "Ru", "Ru", "Ru", "Hf", "Hf", "Hf", "Ru", "Ru", "Ge", "Ge", "Ge", "Ge", "Ge", "Ge", "Ge", "Ge", "Ge", "Ge", "Ge", "Ge", "Ge", "Ge", "Ge", "Ge", "Ge", "Ge", "Ge", "Ge", "Ge", "Ge", "Ge", "Ge", "Ge", "Ge", "Ge", "Ge", "Ge", "Ge", "Ge", "Ge", "Ge", "Ge", "Ge", "Ge", "Ge", "Ge", "Ge", "Ge", "Ge", "Ge", "Ge", "Ge", "Ge", "Ge", "Ge", "Ge", "Ge", "Ge", "Ge", "Hf", "Hf", "Ge", "Ge", "Ge", "Ge", "Ge", "Ge", "Ru", "Ru", "Ru", "Hf", "Hf", "Hf", "Ru", "Ru", "Ru", "Hf", "Hf", "Hf", "Ru", "Ru", "Ru", "Hf", "Hf", "Hf", "Ru", "Ru", "Ru", "Hf", "Hf", "Hf", "Ru", "Ru", "Ru"], "cartesian_positions_angstrom": [[-2.935, 5.141, -14.017], [1.036, 2.85, -13.972], [5.084, 0.546, -13.969], [-0.242, 5.158, -13.147], [3.719, 2.811, -13.133], [-0.296, 0.566, -13.094], [2.558, 5.175, -12.084], [2.321, 0.407, -12.083], [-1.735, 3.042, -11.855], [1.133, 2.874, -11.327], [5.01, 0.475, -11.333], [-0.001, 5.121, -10.721], [3.649, 2.596, -10.703], [-0.436, 0.84, -10.674], [6.002, 3.498, -8.882], [4.115, 0.049, -8.769], [1.89, 3.378, -8.778], [4.008, 6.911, -8.457], [3.965, 4.529, -7.841], [-0.058, 4.648, -7.804], [2.05, 1.11, -7.789], [6.045, 1.246, -7.752], [2.007, 1.158, -5.325], [0.0, 4.634, -5.325], [6.02, 1.158, -5.325], [4.013, 4.634, -5.325], [4.013, 2.317, -4.506], [2.007, 5.793, -4.506], [0.0, 2.317, -4.506], [-2.007, 5.793, -4.506], [4.013, 2.317, -2.048], [2.007, 5.793, -2.048], [0.0, 2.317, -2.048], [-2.007, 5.793, -2.048], [-2.007, 3.476, -1.229], [-4.013, 6.951, -1.229], [2.007, 3.476, -1.229], [0.0, 6.951, -1.229], [6.02, 3.476, 1.229], [4.013, 6.951, 1.229], [2.007, 3.476, 1.229], [0.0, 6.951, 1.229], [0.0, 4.634, 2.048], [2.007, 1.158, 2.048], [4.013, 4.634, 2.048], [6.02, 1.158, 2.048], [0.0, 4.634, 4.506], [2.007, 1.158, 4.506], [4.013, 4.634, 4.506], [6.02, 1.158, 4.506], [2.007, 5.793, 5.325], [4.013, 2.317, 5.325], [-2.007, 5.793, 5.325], [0.0, 2.317, 5.325], [2.016, 5.846, 7.78], [-2.023, 5.821, 7.827], [-0.031, 2.221, 7.766], [4.073, 2.325, 7.771], [1.951, 3.471, 8.486], [-0.005, 6.915, 8.738], [-1.915, 3.49, 8.748], [3.99, 6.884, 8.851], [4.212, 2.462, 10.601], [-0.558, 2.065, 10.854], [4.146, 5.238, 10.924], [1.804, 3.884, 10.941], [0.16, 5.879, 11.065], [6.04, 0.05, 12.163], [1.88, 1.515, 12.228], [-2.205, 3.936, 12.37], [0.276, 3.921, 12.964], [-3.587, 6.49, 13.02], [4.43, 1.833, 13.118], [3.062, 4.131, 13.656], [-0.873, 6.366, 13.702], [-0.872, 1.798, 13.967], [1.757, 6.39, 14.737], [1.791, 1.789, 14.786], [-2.277, 4.119, 14.828], [0.46, 4.127, 15.696], [-3.568, 6.392, 15.711], [4.408, 1.786, 15.748], [-0.9, 1.794, 16.657], [3.103, 4.107, 16.608], [-0.904, 6.413, 16.615], [1.774, 6.418, 17.56], [1.763, 1.793, 17.58], [-2.236, 4.108, 17.587], [0.437, 4.115, 18.51], [-3.578, 6.421, 18.5], [4.443, 1.789, 18.504], [-0.91, 1.782, 19.432], [3.117, 4.114, 19.421], [-0.903, 6.433, 19.421], [1.755, 6.41, 20.388], [1.758, 1.813, 20.375], [-2.211, 4.114, 20.393]]}, "structure_relaxed_in_r2scan": {"lattice_angstrom": [[8.027, 0.0, 0.0], [-4.013, 6.951, 0.0], [3.418, -1.145, 35.298]], "species": ["Hf", "Hf", "Hf", "Ru", "Ru", "Ru", "Hf", "Hf", "Hf", "Ru", "Ru", "Ge", "Ge", "Ge", "Ge", "Ge", "Ge", "Ge", "Ge", "Ge", "Ge", "Ge", "Ge", "Ge", "Ge", "Ge", "Ge", "Ge", "Ge", "Ge", "Ge", "Ge", "Ge", "Ge", "Ge", "Ge", "Ge", "Ge", "Ge", "Ge", "Ge", "Ge", "Ge", "Ge", "Ge", "Ge", "Ge", "Ge", "Ge", "Ge", "Ge", "Ge", "Ge", "Ge", "Ge", "Ge", "Ge", "Ge", "Ge", "Ge", "Ge", "Ge", "Hf", "Hf", "Ge", "Ge", "Ge", "Ge", "Ge", "Ge", "Ru", "Ru", "Ru", "Hf", "Hf", "Hf", "Ru", "Ru", "Ru", "Hf", "Hf", "Hf", "Ru", "Ru", "Ru", "Hf", "Hf", "Hf", "Ru", "Ru", "Ru", "Hf", "Hf", "Hf", "Ru", "Ru", "Ru"], "cartesian_positions_angstrom": [[-2.973, 5.156, -14.007], [1.003, 2.856, -13.992], [5.056, 0.559, -13.997], [-0.3, 5.172, -13.164], [3.705, 2.845, -13.153], [-0.319, 0.552, -13.124], [2.52, 5.187, -12.09], [2.285, 0.42, -12.095], [-1.736, 3.004, -11.835], [1.083, 2.901, -11.324], [4.976, 0.509, -11.32], [-0.009, 5.138, -10.76], [3.609, 2.601, -10.743], [-0.439, 0.784, -10.696], [6.008, 3.502, -8.882], [4.153, 0.027, -8.759], [1.887, 3.34, -8.748], [3.999, 6.886, -8.454], [3.969, 4.51, -7.838], [-0.065, 4.634, -7.791], [2.052, 1.061, -7.793], [6.048, 1.257, -7.756], [2.007, 1.158, -5.325], [0.0, 4.634, -5.325], [6.02, 1.158, -5.325], [4.013, 4.634, -5.325], [4.013, 2.317, -4.506], [2.007, 5.793, -4.506], [0.0, 2.317, -4.506], [-2.007, 5.793, -4.506], [4.013, 2.317, -2.048], [2.007, 5.793, -2.048], [0.0, 2.317, -2.048], [-2.007, 5.793, -2.048], [-2.007, 3.476, -1.229], [-4.013, 6.951, -1.229], [2.007, 3.476, -1.229], [0.0, 6.951, -1.229], [6.02, 3.476, 1.229], [4.013, 6.951, 1.229], [2.007, 3.476, 1.229], [0.0, 6.951, 1.229], [0.0, 4.634, 2.048], [2.007, 1.158, 2.048], [4.013, 4.634, 2.048], [6.02, 1.158, 2.048], [0.0, 4.634, 4.506], [2.007, 1.158, 4.506], [4.013, 4.634, 4.506], [6.02, 1.158, 4.506], [2.007, 5.793, 5.325], [4.013, 2.317, 5.325], [-2.007, 5.793, 5.325], [0.0, 2.317, 5.325], [2.008, 5.955, 7.77], [-1.975, 5.9, 7.844], [-0.018, 2.302, 7.768], [4.104, 2.442, 7.744], [1.968, 3.578, 8.44], [0.02, 7.084, 8.777], [-1.919, 3.56, 8.76], [4.004, 6.953, 8.846], [4.151, 2.561, 10.612], [-0.61, 2.052, 10.959], [4.089, 5.305, 10.926], [1.705, 3.858, 10.92], [0.187, 5.892, 11.076], [6.051, -0.015, 12.277], [1.861, 1.438, 12.282], [-2.235, 3.946, 12.415], [0.237, 3.81, 13.04], [-3.558, 6.402, 13.092], [4.392, 1.794, 13.136], [3.043, 4.055, 13.722], [-0.865, 6.298, 13.757], [-0.863, 1.738, 14.045], [1.769, 6.342, 14.839], [1.802, 1.716, 14.871], [-2.261, 4.045, 14.905], [0.463, 4.07, 15.759], [-3.561, 6.322, 15.775], [4.412, 1.728, 15.78], [-0.908, 1.724, 16.722], [3.102, 4.047, 16.659], [-0.901, 6.354, 16.667], [1.775, 6.356, 17.608], [1.766, 1.725, 17.615], [-2.236, 4.038, 17.625], [0.432, 4.045, 18.536], [-3.58, 6.352, 18.538], [4.45, 1.722, 18.538], [-0.904, 1.718, 19.458], [3.111, 4.034, 19.443], [-0.904, 6.36, 19.433], [1.757, 6.336, 20.411], [1.768, 1.72, 20.391], [-2.227, 4.035, 20.409]]}}], "notes_on_the_results": {"notes": ["at hole barriers under 0.02 eV the Fermi level is inside r²SCAN's own valence band, whose holes may hold the barrier up", "in its cell the two crystals have mixed, so the interface isn't abrupt: the barrier there is that of the mixed layer found, and not of the contact's own crystal and face, and the interface energy includes the heat of that reaction, as far as this thin cell and short search let it go"]}, "run_times": ["structure search with the learned potential PET-MAD (97 atoms): 511 s on 16 vCPUs (AMD EPYC).", "r²SCAN relaxation in our DFT code (97 atoms): 126 s on 16 vCPUs (AMD EPYC).", "r²SCAN single point in our DFT code (97 atoms): 435 s on 16 vCPUs (AMD EPYC)."]}